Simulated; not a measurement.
{"formula": "K3OI", "space_group": "Pm-3m", "property": "point defect", "of": {"defect": "F on O's site"}, "method": {"name": "r²SCAN+rVV10 supercell at one k-point, searched from several starting structures in PBEsol, relaxed in VASP, given its energies by single points in our DFT code, corrected for its size, and set against HSE06's band edges", "program": "VASP 6.6.1 for the supercells' structures, with our DFT code for their energies, our DFT code for the band edges and the permittivity, and pydefect 0.10.1 for the correction", "known_error": "Twenty donors' levels were 0.15 eV from measured ones on average, but the seven deeper than 0.1 eV were 0.4 off and the worst 1.4; formation energies were 0.5 eV off for Schottky and Frenkel pairs, nearly all in halides, and a like calculation of neutral oxygen vacancies was 0.8 eV off. All those tests but the oxygen vacancies' had VASP's energies for the supercells, and not our DFT code's. The cells weren't relaxed again in our DFT code, which would usually change the energies only slightly."}, "notes": ["Charges from +1 to −1 were calculated, in a supercell of 50 atoms whose images lie 11.7 Å apart. There, at one mean-value k-point, away from Γ, VASP relaxed ten defect structures with PBEsol, and then, with r²SCAN+rVV10, the best at each charge that the defect held. A relaxation stops, often at its first step in the second functional, once it is predicted to gain under 4 meV more in the first or 8 meV in the second, and that gain is counted. One that runs out of steps may have up to 50 meV left. The size correction (after Kumagai and Oba) uses a static permittivity of 7.8.", "Only the nearest neighbours are listed, so longer bonds may be left out.", "The remaining notes are on the crystal's structure and ground state.", "The gap in r²SCAN+rVV10 is typically 20 to 30% too narrow, by our tests."], "caution": "Some of these results are doubtful; see the notes after them.", "values": {"host_band_gap_eV": 2.37, "stable_charges": [1, 0], "further_charges_may_be_stable": true, "transition_levels": [{"charges": "+1/0", "above_valence_band_eV": 2.3, "below_conduction_band_eV": 0.08, "kind": "shallow donor"}], "formation_energy_with_fermi_level_at_valence_band_top_eV": {"+1": -1.49, "0": 0.81}, "formation_energy_with_fermi_level_in_mid_gap_eV": -0.3, "growth_for_these_energies": {"favours_the_defect": "most", "chemical_potentials_from_elements_at_0_K_eV": {"F": -5.93, "O": -3.72}, "in_equilibrium_with": ["elemental K", "solid K₁₀O₃I₄ from Alexandria", "solid KF from the Materials Project"]}}, "structure": {"cell": {"a": 5.25}, "sites": [["K", "3c", 0, 0.5, 0.5], ["O", "1b", 0.5, 0.5, 0.5], ["I", "1a", 0, 0, 0]], "relaxed_in": "r²SCAN+rVV10", "starting_structure": "a measured one from the Crystallography Open Database"}, "ground_state": {"method": "r²SCAN+rVV10", "program": "our DFT code", "energy_above_hull_meV_per_atom": 0, "magnetic_order": "none"}, "notes_on_the_results": {"notes": ["Aligned by the mean electrostatic potential, HSE06's valence-band top lies 0.67 eV below r²SCAN+rVV10's, and its conduction-band bottom 0.18 eV above r²SCAN+rVV10's, whose gap is 1.51 eV with the supercell's settings. These values leave out spin–orbit coupling, which hardly changes the ground state's gap. Unless it is said below, a deep level stays put while those edges move, so its depth changes by that edge's shift.", "The formation energies and levels are from single points in our DFT code with r²SCAN+rVV10, at the same k-point, on the structures that VASP relaxed: the perfect cell's and the defect's at a charge of +1. The elements' energies are our DFT code's too, as the chemical potentials are. The structures, the spins, the orbitals that decide which states count and the band masses are VASP's. So are r²SCAN's own gap and band edges above.", "The level (+1/0) is shallow: no deeper state of its electron was found by a search that began in PBEsol, and a hydrogen-like model with a calculated band mass of 0.35 free-electron masses binds it by roughly 0.077 eV.", "At a charge of +1, it has 6 K at 2.72 Å, where O had 6 K at 2.62 Å.", "At a charge of −1 the extra electrons spread widely from each of the search's usual starting structures that settled in PBEsol, whose conduction band lies too low. So four distorted starting structures were relaxed again at a k-point where that band lies 0.61 eV higher. None gave a settled structure with those electrons localised in the gap. A DX centre isn't ruled out.", "F₂, I₂ and O₂ are taken as no richer than at 1000 K and 1 bar, and all else is at 0 K. With the Fermi level less than 1.49 eV above the valence-band top its energy is below zero, so it would form until it had pushed the Fermi level back.", "The remaining notes are on the crystal's structure and ground state.", "Learned potentials relaxed some other structures of this formula and put them higher, and DFT didn't calculate them, so one may still be lower."]}, "run_times": {"this_property": ["Our DFT code, r²SCAN single point, 2 runs (5 atoms): 5 s (54 k-points) and 5 s (256 k-points) on 4 vCPUs (AMD EPYC).", "Our DFT code, r²SCAN single point with band energies, 2 runs (5 atoms, 54 k-points): 5 s (bands at 2 k-points) and 7 s (bands at 36 k-points) on 4 vCPUs (AMD EPYC).", "Our DFT code, HSE06 single point (5 atoms, 54 k-points): 9 s on 16 vCPUs (AMD EPYC).", "Our DFT code, r²SCAN single point with band energies (5 atoms, 128 k-points, bands at 4 k-points): 6 s on 4 vCPUs (AMD EPYC).", "Our DFT code, r²SCAN DFPT Γ-point phonons, permittivity and Born charges with their ground state (5 atoms, 5×5×5 k-mesh, further k-points of its own for the field's response): 32 s on 4 vCPUs (AMD EPYC).", "pydefect, finite-size charge corrections, 9 runs: 2 to 3 s each on 4 vCPUs (AMD EPYC), summing to 23 s.", "Our DFT code, r²SCAN+rVV10 single point, 2 runs (50 atoms, 1 k-point): 8 s and 30 s (charged cell) on 4 vCPUs (Intel Xeon).", "Our DFT code, r²SCAN+rVV10 single point with band energies (5 atoms, 128 k-points, bands at 4 k-points): 5 s on 4 vCPUs (Intel Xeon).", "Its runs, timed or not, include those on the perfect crystal, and any on an element, but not those behind its hull of competing phases."]}}